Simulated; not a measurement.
{"material": "amorphous SiO₂/largely crystalline HfO₂ with an oxide layer of 50% Ce and 50% Dy", "family": "dipole layers between amorphous silica and largely crystalline hafnia", "design": {"dopant": "Ce", "codopant": "Dy", "share": 50}, "added_cations_1e14_per_cm2": {"Ce": 3.63, "Dy": 3.63}, "method": "Learned potentials made this structure. NEP89 quenched the two films, and PET-MAD relaxed them, and then, with every mass set to 25 u, melted the middle of the stack at 5000 K, held it at 3200 K for 4.5 ps, cooled it to 1400 K in 9 ps and then to 100 K, and relaxed it. r²SCAN in our DFT code at 500 eV (PAW, Γ point, dipole correction) then relaxed it for up to 12 steps, towards 0.12 eV/Å. Atoms tagged 0 stayed where the potentials put them, and those tagged 2 moved as one body. The undoped stacks' and crystalline oxides' values were calculated beforehand in our DFT code, with the same PAW files. A threshold shift is the vacuum step of a blank, which is the same stack with a layer of HfO₂, less this stack's. The learned potential is poor for open 4f shells, so it melted Y in place of Dy, and only the DFT relaxation tells the two apart. There Dy is trivalent, with its 4f electrons held in the core, so their levels are left out of the gap.", "check_against_measurements": "This method missed its check: for six elements, differences between mean shifts were 0.32 V off, where 0.25 was allowed and predicting no change gives 0.44. That supports a large change's direction, and not its size. The other quantities are unchecked. No measured shift was compared for Ce. Measured with Dy alone, in other stacks: about −0.25 V from a 1 nm cap, of which an unknown share reached the interface (Van Elshocht et al., Journal of Vacuum Science and Technology B 27, 209, 2009).", "limits": "There is no silicon channel, gate metal or fixed charge, and the layer was put at the interface by hand. The potentials have no explicit long-range electrostatics. PET-MAD's energies favour large dipoles more than r²SCAN's do, so it probably exaggerates differences between layers. The slab's free faces can set its gap. The melt's height is fixed by an assumed volume for each oxide, which the added thickness mostly repeats.", "note": "This is one small glass. Its step scatters from glass to glass by 0.6 to 1.2 V, depending on the layer, so only the mean of many is a prediction. A state's shares are as our DFT code divides it among the atoms, and another division would give other shares.", "caution": "Some of these results are doubtful; see the notes after them.", "zero_of_the_shifts": "The blank only adds HfO₂ to HfO₂, which should shift nothing, yet its vacuum step lies 0.26 ± 0.05 V from that of the stack with no layer, for an unknown cause. So the zero of these shifts is unsure by about that much, and those from the blank were mostly more negative than the measured ones.", "threshold_shift_of_all_cells_V": {"mean": -0.493, "standard_error": 0.064, "cells": 121, "mean_from_the_stack_with_no_layer": -0.224}, "r2SCAN": {"vacuum_step_hafnia_less_silica_eV": -0.17, "slab_gap_eV": 1.047, "highest_filled_state_shares": {"O": 0.95, "Si": 0.0, "Hf": 0.05, "Ce": 0.0, "Dy": 0.0}, "lowest_empty_state_shares": {"O": 0.03, "Si": 0.0, "Hf": 0.0, "Ce": 0.96, "Dy": 0.0}, "threshold_shift_V": -1.12, "largest_force_left_eV_per_angstrom": 0.279, "dopants": {"Ce": {"effective_coordination_number": 4.88, "oxygen_bond_angstrom": 2.221, "share_of_its_oxygens_on_Si": 0.25, "share_of_its_oxygens_on_Hf": 0.75}, "Dy": {"effective_coordination_number": 5.53, "oxygen_bond_angstrom": 2.267, "share_of_its_oxygens_on_Si": 0.39, "share_of_its_oxygens_on_Hf": 0.74}}, "Si_O_Si_bridges": 40, "oxygens_on_one_Si": 16, "O_O_bonds": 0}, "structure_from_the_learned_potentials": {"cell_angstrom": [10.5, 10.5, 29.0], "elements": "O Si O Si O O O Si Si Si Si O O O O O O O Si O O O O O O O O Si Si O O O Si Si Si Si O O O O O Si O Si Si O O Si O O O Si Si Si O O Si O O O O O O O O O O Si Si O O Si O O O Hf Hf O O O O Hf Hf O O Hf O O O Hf Hf O Hf O O O O O O Hf Hf Hf O Hf Hf O O O O O O O O O Hf Hf Hf O O O O Hf Hf O O O Hf O O Hf O Hf Hf O Hf O O O O Hf O O O O O Ce O O O O O Dy Dy O O Ce O O O Ce O O Ce Dy O Dy", "tags": "0001110010001000011100110010001011000011000011100001111111001111101111101221112211222212211111211122221112111111111222212222221111212121221222221111111111111111111111", "positions_angstrom": [[5.39, 8.342, 5.736], [2.246, 3.444, 5.82], [2.34, 6.485, 7.804], [3.663, 9.142, 10.695], [8.668, 4.678, 10.765], [9.441, 9.15, 13.259], [1.194, 2.421, 5.102], [0.856, 8.887, 6.318], [8.944, 3.966, 9.312], [4.861, 2.137, 6.434], [2.404, 6.354, 6.175], [0.125, 1.775, 7.427], [9.45, 9.241, 10.524], [1.341, 10.381, 5.881], [5.27, 7.155, 8.052], [6.27, 3.005, 6.446], [5.158, 4.375, 8.295], [3.736, 2.979, 10.296], [2.77, 1.715, 10.681], [0.836, 7.838, 14.966], [3.773, 2.955, 5.527], [7.704, 4.504, 8.33], [1.33, 9.994, 13.708], [1.718, 7.47, 12.417], [3.962, 6.274, 5.806], [1.108, 8.76, 7.916], [2.653, 8.278, 9.801], [6.443, 4.4, 7.299], [5.823, 9.786, 6.35], [7.312, 9.922, 5.761], [7.454, 0.284, 10.297], [1.628, 7.661, 5.58], [7.472, 4.419, 11.929], [7.432, 1.882, 10.444], [0.986, 2.712, 8.408], [5.941, 8.342, 8.907], [6.418, 5.698, 6.307], [5.719, 9.681, 7.978], [3.469, 0.251, 10.505], [2.247, 2.006, 12.164], [4.353, 1.982, 7.986], [0.433, 1.247, 5.924], [5.031, 0.62, 5.876], [8.786, 10.09, 6.314], [0.397, 2.837, 15.857], [5.151, 8.545, 10.295], [3.844, 8.9, 12.3], [1.553, 7.498, 8.818], [9.752, 8.802, 6.051], [9.444, 0.815, 5.462], [1.853, 4.984, 5.485], [7.699, 5.3, 14.84], [0.692, 6.603, 11.555], [0.07, 9.217, 14.378], [9.66, 6.984, 11.923], [9.006, 5.769, 15.7], [8.952, 8.434, 11.904], [6.182, 2.45, 9.664], [0.121, 3.906, 9.055], [8.699, 10.322, 7.929], [7.526, 8.307, 9.144], [6.198, 5.344, 11.816], [0.83, 6.249, 18.02], [0.654, 6.735, 9.888], [1.511, 1.832, 9.653], [2.088, 3.343, 7.419], [0.936, 5.028, 11.896], [8.348, 9.708, 9.421], [4.811, 3.02, 9.113], [8.764, 2.376, 9.641], [7.402, 2.74, 11.847], [5.295, 6.881, 6.45], [5.735, 5.924, 17.552], [7.83, 0.551, 23.894], [7.502, 9.301, 22.08], [5.399, 5.635, 19.502], [8.646, 0.572, 16.694], [0.761, 9.01, 18.178], [10.271, 0.556, 23.843], [4.974, 9.307, 21.884], [1.426, 1.627, 16.081], [2.785, 8.457, 13.976], [1.14, 4.051, 22.369], [2.579, 4.05, 23.895], [5.02, 7.555, 23.842], [8.976, 5.801, 23.469], [0.875, 4.186, 20.195], [7.83, 4.051, 23.898], [2.253, 2.301, 22.081], [0.09, 2.225, 19.755], [2.272, 7.621, 18.765], [6.946, 0.406, 15.761], [8.668, 4.042, 17.261], [6.512, 6.409, 14.683], [2.58, 0.55, 23.895], [9.799, 9.737, 15.709], [4.99, 8.606, 14.651], [10.23, 1.017, 18.098], [7.502, 2.302, 22.082], [3.725, 5.8, 23.47], [3.726, 9.299, 23.469], [6.39, 4.052, 22.37], [0.949, 0.385, 20.272], [10.095, 5.951, 19.776], [9.802, 9.726, 19.666], [2.252, 9.301, 22.081], [5.478, 8.763, 17.327], [3.407, 9.256, 19.213], [3.078, 7.212, 16.896], [7.322, 2.339, 17.745], [6.535, 4.08, 20.265], [4.533, 1.741, 15.062], [6.197, 0.529, 20.105], [9.013, 3.444, 19.266], [7.308, 2.235, 19.756], [1.139, 0.551, 22.37], [8.976, 2.301, 23.471], [10.271, 4.056, 23.839], [10.225, 2.308, 21.885], [1.99, 2.222, 18.821], [7.831, 7.551, 23.895], [1.14, 7.551, 22.367], [8.975, 9.301, 23.47], [2.58, 7.549, 23.893], [10.224, 9.31, 21.883], [10.224, 5.81, 21.884], [5.369, 9.338, 19.356], [4.587, 3.724, 18.584], [8.415, 9.566, 18.025], [5.074, 10.32, 15.912], [2.252, 5.8, 22.081], [4.956, 7.108, 16.152], [6.39, 7.551, 22.369], [8.813, 0.95, 20.185], [6.389, 0.55, 22.369], [8.205, 4.671, 13.391], [7.503, 5.8, 22.083], [10.271, 7.556, 23.84], [6.016, 7.567, 20.061], [3.725, 2.3, 23.471], [4.975, 2.307, 21.887], [5.02, 4.055, 23.842], [5.021, 0.552, 23.841], [4.974, 5.81, 21.885], [9.331, 2.416, 15.851], [5.151, 3.038, 16.724], [3.101, 4.352, 16.372], [8.696, 5.757, 18.262], [9.253, 7.766, 19.607], [10.026, 1.603, 12.99], [0.337, 3.936, 17.068], [5.717, 7.335, 12.71], [2.424, 4.299, 18.548], [7.108, 4.124, 15.833], [3.041, 9.978, 15.503], [0.049, 3.197, 12.302], [7.377, 8.292, 12.034], [4.447, 0.82, 17.595], [0.965, 3.575, 14.511], [2.132, 0.38, 17.889], [3.492, 6.558, 14.486], [1.108, 7.309, 20.335], [1.762, 5.718, 15.572], [2.515, 1.331, 14.242], [3.464, 6.071, 19.409], [9.441, 7.688, 17.246]]}, "structure_after_r2SCAN": {"cell_angstrom": [10.5, 10.5, 29.0], "elements": "O Si O Si O O O Si Si Si Si O O O O O O O Si O O O O O O O O Si Si O O O Si Si Si Si O O O O O Si O Si Si O O Si O O O Si Si Si O O Si O O O O O O O O O O Si Si O O Si O O O Hf Hf O O O O Hf Hf O O Hf O O O Hf Hf O Hf O O O O O O Hf Hf Hf O Hf Hf O O O O O O O O O Hf Hf Hf O O O O Hf Hf O O O Hf O O Hf O Hf Hf O Hf O O O O Hf O O O O O Ce O O O O O Dy Dy O O Ce O O O Ce O O Ce Dy O Dy", "tags": "0001110010001000011100110010001011000011000011100001111111001111101111101221112211222212211111211122221112111111111222212222221111212121221222221111111111111111111111", "positions_angstrom": [[5.39, 8.342, 5.736], [2.246, 3.444, 5.82], [2.34, 6.485, 7.804], [3.658, 9.148, 10.68], [8.642, 4.569, 10.748], [9.283, 8.903, 13.21], [1.194, 2.421, 5.102], [0.856, 8.887, 6.318], [8.947, 3.922, 9.285], [4.861, 2.137, 6.434], [2.404, 6.354, 6.175], [0.125, 1.775, 7.427], [9.449, 9.05, 10.486], [1.341, 10.381, 5.881], [5.27, 7.155, 8.052], [6.27, 3.005, 6.446], [5.158, 4.375, 8.295], [3.722, 2.996, 10.265], [2.793, 1.707, 10.632], [0.743, 7.45, 14.8], [3.773, 2.955, 5.527], [7.704, 4.504, 8.33], [1.26, 9.518, 13.505], [1.927, 7.037, 12.272], [3.962, 6.274, 5.806], [1.108, 8.76, 7.916], [2.636, 8.29, 9.793], [6.443, 4.4, 7.299], [5.823, 9.786, 6.35], [7.312, 9.922, 5.761], [7.503, 0.186, 10.267], [1.628, 7.661, 5.58], [7.498, 4.216, 11.909], [7.461, 1.782, 10.366], [0.986, 2.712, 8.408], [5.941, 8.342, 8.907], [6.418, 5.698, 6.307], [5.719, 9.681, 7.978], [3.515, 0.257, 10.436], [2.26, 1.94, 12.109], [4.353, 1.982, 7.986], [0.433, 1.247, 5.924], [5.031, 0.62, 5.876], [8.786, 10.09, 6.314], [0.34, 2.559, 15.729], [5.15, 8.542, 10.293], [3.75, 8.909, 12.279], [1.553, 7.498, 8.818], [9.752, 8.802, 6.051], [9.444, 0.815, 5.462], [1.853, 4.984, 5.485], [7.665, 5.021, 14.8], [0.769, 6.303, 11.457], [-0.01, 8.853, 14.267], [9.798, 6.79, 11.918], [8.952, 5.498, 15.661], [8.95, 8.155, 11.82], [6.167, 2.404, 9.708], [0.121, 3.906, 9.055], [8.699, 10.322, 7.929], [7.531, 8.249, 9.05], [6.159, 5.035, 11.802], [0.822, 5.887, 17.851], [0.685, 6.627, 9.826], [1.518, 1.802, 9.622], [2.088, 3.343, 7.419], [0.901, 4.71, 11.727], [8.383, 9.61, 9.388], [4.824, 3.016, 9.115], [8.74, 2.316, 9.51], [7.558, 2.53, 11.82], [5.295, 6.881, 6.45], [5.697, 5.6, 17.428], [7.813, 0.137, 23.726], [7.485, 8.887, 21.913], [5.366, 5.234, 19.369], [8.579, 0.22, 16.572], [0.733, 8.626, 18.038], [10.254, 0.142, 23.676], [4.956, 8.893, 21.717], [1.464, 1.422, 15.871], [2.772, 8.086, 13.852], [1.122, 3.637, 22.202], [2.562, 3.636, 23.728], [5.003, 7.142, 23.675], [8.959, 5.387, 23.302], [0.848, 3.788, 20.028], [7.813, 3.637, 23.731], [2.236, 1.887, 21.914], [0.077, 1.827, 19.585], [2.258, 7.264, 18.644], [6.925, -0.006, 15.56], [8.614, 3.654, 17.172], [6.49, 6.13, 14.584], [2.563, 0.136, 23.728], [9.832, 9.432, 15.62], [4.939, 8.266, 14.486], [10.252, 0.645, 17.901], [7.485, 1.888, 21.915], [3.707, 5.386, 23.303], [3.708, 8.886, 23.302], [6.372, 3.638, 22.203], [0.93, -0.011, 20.104], [10.086, 5.542, 19.635], [9.793, 9.323, 19.538], [2.235, 8.887, 21.914], [5.425, 8.448, 17.175], [3.39, 8.908, 19.011], [3.039, 6.897, 16.769], [7.286, 1.918, 17.585], [6.501, 3.67, 20.092], [4.455, 1.336, 14.829], [6.176, 0.109, 19.936], [8.969, 3.023, 19.134], [7.269, 1.82, 19.601], [1.122, 0.137, 22.203], [8.959, 1.888, 23.304], [10.254, 3.642, 23.672], [10.208, 1.894, 21.718], [1.996, 1.816, 18.667], [7.814, 7.137, 23.728], [1.123, 7.137, 22.2], [8.958, 8.887, 23.302], [2.563, 7.136, 23.726], [10.207, 8.896, 21.716], [10.206, 5.396, 21.717], [5.347, 8.922, 19.248], [4.559, 3.35, 18.41], [8.383, 9.205, 17.88], [5.033, 9.986, 15.706], [2.235, 5.386, 21.914], [4.922, 6.777, 16.054], [6.372, 7.137, 22.202], [8.804, 0.548, 19.993], [6.372, 0.136, 22.202], [8.24, 4.454, 13.351], [7.486, 5.386, 21.916], [10.254, 7.142, 23.673], [6.002, 7.156, 19.909], [3.708, 1.886, 23.304], [4.958, 1.893, 21.72], [5.003, 3.641, 23.675], [5.004, 0.139, 23.674], [4.956, 5.396, 21.718], [9.287, 2.092, 15.745], [5.038, 2.641, 16.522], [3.074, 4.004, 16.25], [8.658, 5.357, 18.189], [9.239, 7.374, 19.444], [10.541, 1.358, 13.404], [0.292, 3.555, 17.031], [5.7, 7.031, 12.637], [2.4, 3.91, 18.41], [7.059, 3.804, 15.717], [2.94, 9.597, 15.406], [0.016, 2.926, 12.364], [7.389, 7.868, 11.839], [4.409, 0.572, 17.338], [0.762, 3.567, 14.495], [2.055, 0.005, 17.669], [3.47, 6.202, 14.408], [1.078, 6.913, 20.179], [1.701, 5.424, 15.511], [2.37, 0.858, 14.016], [3.436, 5.696, 19.256], [9.397, 7.31, 17.166]]}, "notes_on_the_results": {"known_limit": "Where our DFT code holds a lanthanide's 4f shell in the core, it uses pslibrary's PAW files with an added f projector. That projector was set by agreement with VASP, so a repeat in VASP isn't wholly independent. "}, "run_times": ["melt and quench of 2 cells with the learned potential PET-MAD, 64 runs (166 atoms): 2,069 to 6,482 s each on 4 vCPUs (AMD EPYC, Intel Xeon).", "r²SCAN relaxation in our DFT code, 128 runs (166 atoms): 449 to 12,205 s each on 16 vCPUs (AMD EPYC, Intel Xeon).", "HSE06 single point in our DFT code, 3 runs (166 atoms): 586 to 864 s each on 16 vCPUs (AMD EPYC, Intel Xeon)."]}